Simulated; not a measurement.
{"property": "adsorption energy", "adsorbate": "Si(OEt)4", "adsorbate_name": "tetraethoxysilane", "adsorbate_formula": "C8H20O4Si", "surface": "bare bixbyite Y₂O₃(111)", "series": ["Adsorption of the compounds SiX4 on bare bixbyite Y₂O₃(111), changing the ligands", "Adsorption of Si(OEt)4 on bare oxides, changing the oxide", "Adsorption of Si(OEt)4 on bixbyite Y₂O₃(111), changing how the surface is ended"], "definition": "The energy of the slab with one adsorbate, less those of the relaxed clean slab and the free adsorbate, so that a negative one means binding. It has no zero-point, thermal or spin–orbit term.", "method": "Plane-wave PAW DFT, with a dipole correction and Gaussian smearing of 0.01 eV, extrapolated to none. r²SCAN+rVV10 relaxed the slabs at a cutoff of 570 eV with the Γ point. rev-vdW-DF2, RPBE-D3, HSE06-D3 and ωB97M-V are self-consistent single points on those structures, at 510 eV (570 for ωB97M-V). D3 is the dftd3 library's, with zero damping for RPBE and Becke–Johnson damping for HSE06. The free adsorbate is in a box, at Γ, relaxed from a conformer that the learned potential OrbMol chose. The DFT code's cutoffs are the middle of a smooth edge, and its single points have its search for lower electronic states. The slab's runs have no spin, and that with the adsorbate was tested for a magnetic state.", "slab": "The slab was cut from the bulk crystal, with 3 trilayers, of which the lowest is held. Its back is bare and relaxed. Its cell has 72 O and 48 Y, and one adsorbate on one side, which is 0.52 per nm².", "search": "The learned potential PET-MAD with D3 and another learned potential proposed poses from 240 starts and 48 further moves. DFT took a few steps in 10 trials, and went on to relax 3. The search was for the whole molecule, and didn't look for its reactions, whose products may lie much lower. Starts were put in contact, so a barrier may lie between the gas and a structure here.", "known_errors": "Against 25 measured energies of small molecules on bare MgO, TiO₂ and ZnO, r²SCAN+rVV10 passed our check. It missed them by 0.12 eV on average (20% of their mean), always binding too strongly, and changes between like cases by 0.08 eV (23%). The other methods' errors in the energies were 9% in rev-vdW-DF2, 17% in RPBE-D3, 24% in HSE06-D3 and 19% in ωB97M-V. None of those adsorbates had Si, so this case counts as unchecked. In 76 adsorptions of molecules on silicon and, less often, its oxide and nitride, mostly weak ones, the mean differences from our values corrected to CCSD(T) were 8% (0.05 eV) for r²SCAN+rVV10, 10% for rev-vdW-DF2, 12% for ωB97M-V, 15% for RPBE-D3 and 17% for HSE06-D3. In 70 random cases, two searches that were at least as thorough as this one differed by over 0.05 eV in five (by up to 1.2 eV, or about 50%), and in a sixth only one of them found a minimum with the molecule whole. So a lower structure is missed in a few per cent or more. In 25 cases, 1.3 to 2 times the area moved the energy by 0.02 eV on average (1%), and 0.19 at most. In 27 cases on nine crystalline faces, a slab half as thick again moved it by 0.01 eV on average (1%) and 0.08 at most, but on rutile TiO₂(110) the thickness moved it by up to 0.3 eV (12%).", "adsorption_energy_eV": {"r²SCAN+rVV10": -3.0, "rev-vdW-DF2": -2.57, "RPBE-D3": -2.39, "HSE06-D3": -3.25, "ωB97M-V": -3.16}, "agreement": "The 5 functionals agree on the sign. They span 0.86 eV, or 29% of r²SCAN+rVV10's value.", "log10_of_the_desorption_rate_per_s": {"about": "Only an estimate, which takes the binding energy for the barrier. Its prefactor of 1e16 per second is assumed, and could be off by two or three powers of ten. Each 0.1 eV of error in the energy is about another, and r²SCAN+rVV10 mostly binds too strongly, so the true rate is probably higher, and may lie outside the range. A reaction may come first.", "150 °C": {"r²SCAN+rVV10": -20, "range_over_the_functionals": [-23, -12]}, "300 °C": {"r²SCAN+rVV10": -10, "range_over_the_functionals": [-13, -5]}}, "in_r²SCAN+rVV10": {"geometry": {"about": "A bond here is a distance within 0.4 Å of the sum of two covalent radii, or 0.3 Å with H.", "binding": "3 of its O are each bonded to 1 Y of the surface; its Si is bonded to 1 O of the surface.", "bonds_to_the_surface": {"adsorbate O (which had bonds to 1 C and 1 Si) to surface Y (which had bonds to 5 O)": {"ang": [2.4, 2.5, 2.67], "bond_index_ICOBI": [0.3, 0.24, 0.17]}, "adsorbate Si (which had bonds to 4 O) to surface O (which had bonds to 3 Y)": {"ang": [1.67], "bond_index_ICOBI": [0.69]}}, "height_of_its_lowest_O_over_the_outermost_O_ang": 1.02, "its_most_changed_bonds_free_and_adsorbed_ang": {"Si–O": [[1.625, 1.823], [1.625, 1.787], [1.625, 1.725], [1.625, 1.637]], "C–O": [[1.427, 1.408], [1.427, 1.414], [1.427, 1.423], [1.427, 1.43]], "C–H": [[1.092, 1.105], [1.091, 1.101], [1.094, 1.103], [1.091, 1.098]]}, "largest_move_in_the_slab_but_for_H_ang": {"O": 0.26}, "shortest_distance_to_its_periodic_images_ang": 6.93}, "parts_of_the_energy_eV": {"straining_the_slab": 0.71, "straining_the_adsorbate": 3.72, "joining_the_two_in_those_shapes": -7.43}, "rVV10's_term_within_the_whole_eV": -0.85, "bader_charges_e": {"net_on_the_adsorbate's_atoms": -0.06, "at_its_closest_bonds_before_and_after": {"adsorbate Si (which had bonds to 4 O)": [3.32, 3.32], "surface O (which had bonds to 3 Y)": [-1.46, -1.59], "adsorbate O (which had bonds to 1 C and 1 Si)": [-1.42, -1.39], "surface Y (which had bonds to 5 O)": [2.19, 2.22]}}, "dipole_of_the_free_adsorbate_debye": 0.01, "shift_of_the_vacuum_level_on_adsorption_eV": -0.24, "other_relaxed_structures": [{"binding": "3 of its O are each bonded to 1 Y of the surface; its Si is bonded to 1 O of the surface.", "closest_bonds": ["adsorbate O (which had bonds to 1 C and 1 Si) to surface Y (which had bonds to 5 O), 2.38 Å", "adsorbate O (which had bonds to 1 C and 1 Si) to surface Y (which had bonds to 5 O), 2.39 Å"], "energy_from_the_same_zero_eV": -2.78}, {"binding": "3 of its O are each bonded to 1 Y of the surface.", "closest_bonds": ["adsorbate O (which had bonds to 1 C and 1 Si) to surface Y (which had bonds to 5 O), 2.53 Å", "adsorbate O (which had bonds to 1 C and 1 Si) to surface Y (which had bonds to 5 O), 2.57 Å"], "energy_from_the_same_zero_eV": -2.25}], "structure": {"about": "In Å, from the slab's nearest atom, with z along the outward normal.", "cell_ang": [[14.966, 0.0, 0.0], [-7.483, 12.961, 0.0], [0.0, 0.0, 32.0]], "adsorbate": ["Si 0.38 -0.63 1.50", "C -2.69 -3.29 2.04", "C -1.26 -2.79 2.19", "O -1.00 -1.79 1.23", "H -2.83 -3.81 1.08", "H -3.40 -2.45 2.11", "H -2.95 -4.01 2.82", "H -0.55 -3.62 2.09", "H -1.12 -2.38 3.20", "C 2.91 -2.35 3.18", "C 2.66 -2.29 1.69", "O 1.31 -2.08 1.37", "H 3.96 -2.55 3.39", "H 2.64 -1.40 3.64", "H 2.30 -3.13 3.63", "H 3.29 -1.49 1.25", "H 2.95 -3.26 1.24", "C -1.77 1.74 3.30", "C -1.52 0.24 3.28", "O -0.16 -0.01 2.92", "H -1.10 2.23 4.01", "H -1.62 2.16 2.31", "H -2.80 1.94 3.61", "H -1.68 -0.19 4.27", "H -2.20 -0.24 2.57", "C 3.83 1.38 2.46", "C 2.33 1.21 2.56", "O 1.88 0.34 1.53", "H 4.12 1.82 1.50", "H 4.21 2.05 3.24", "H 4.35 0.42 2.57", "H 2.05 0.80 3.54", "H 1.83 2.18 2.46"], "nearest_atoms_of_the_slab": ["O 0.00 0.00 0.00", "Y 1.99 0.95 -0.79", "Y 0.09 -2.16 -0.99", "O -1.68 2.75 -0.13", "Y -3.94 -2.19 -0.66", "O -3.41 -4.28 -1.46", "Y 4.12 -2.56 -1.04", "O 2.23 -1.35 -1.27", "O 5.87 3.19 -0.12", "O -3.73 -0.18 0.20", "O 1.80 3.11 -0.27", "O 3.62 -4.80 -1.17", "Y -1.79 -5.77 -0.84", "O 3.97 1.61 -1.45", "Y 3.86 3.88 -0.62", "Y 6.05 1.03 -0.67", "O -1.98 -1.54 -1.61", "O -5.73 -3.42 -0.11", "O 5.96 -3.49 -0.26", "Y -2.06 0.69 -0.87", "O -0.02 -4.31 -1.22", "O -3.62 -6.89 -0.24", "Y -5.32 -5.49 -0.61", "O 5.57 -0.97 -1.59", "Y 1.65 -5.83 -1.06", "Y -0.11 4.21 -0.63"]}}, "orbital_levels_from_the_vacuum_eV": {"about": "A thin slab's edges differ from a thick crystal's, and may be those of either face. An empty level within 1.2 eV of the vacuum is left out.", "r²SCAN+rVV10": {"clean_slab_over_the_whole_zone": {"highest_filled": -5.7, "lowest_empty": -2.19}, "free_adsorbate": {"highest_filled": -6.66}, "with_the_adsorbate_on_the_mesh": {"highest_filled": -5.46, "lowest_empty": -1.9, "shares_of_those_on_the_adsorbate": [0.0, 0.03]}}, "HSE06": {"clean_slab_over_the_whole_zone": {"highest_filled": -6.37, "lowest_empty": -1.99}, "free_adsorbate": {"highest_filled": -7.52}, "with_the_adsorbate_on_the_mesh": {"highest_filled": -6.14, "lowest_empty": -1.71, "shares_of_those_on_the_adsorbate": [0.0, 0.02]}}}, "runs_below": "They are those on the slab with its adsorbate, and any that ran out of memory. The references' had like inputs, and are left out with their warnings. The first steps were stopped after six on purpose, which the DFT code can call a failure.", "run_times": ["run in the DFT code that needed more memory, 2 runs: 47 to 949 s each on 8 vCPUs (AMD EPYC, Intel Xeon).", "relaxations with a learned potential, and not DFT (153 atoms): 65 s on one shared H100.", "search for poses with the learned potential PET-MAD-S 1.6.0 and D3 (153 atoms): 2,060 s on 16 vCPUs (AMD EPYC).", "r²SCAN+rVV10 first steps from several poses in the DFT code, 3 runs (153 atoms): 321 to 1,963 s each on 8 vCPUs (AMD EPYC, Intel Xeon).", "r²SCAN+rVV10 relaxation, 3 runs (153 atoms): 277 to 629 s each on 8 vCPUs (AMD EPYC).", "r²SCAN+rVV10 single point, 3 runs (153 atoms): 191 to 638 s each on 16 vCPUs (AMD EPYC, Intel Xeon).", "rev-vdW-DF2 and RPBE single points (153 atoms): 114 s on 8 vCPUs (Intel Xeon).", "HSE06 single point (153 atoms): 1,051 s on 8 vCPUs (AMD EPYC).", "ωB97M-V single point (153 atoms): 3,930 s on 16 vCPUs (Intel Xeon)."]}